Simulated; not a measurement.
{"material": "amorphous SiO₂/largely crystalline HfO₂ with an oxide layer of 75% La and 25% Tc", "family": "dipole layers between amorphous silica and largely crystalline hafnia", "design": {"dopant": "La", "codopant": "Tc", "share": 25}, "added_cations_1e14_per_cm2": {"La": 5.44, "Tc": 1.81}, "method": "Learned potentials made this structure. NEP89 quenched the two films, and PET-MAD relaxed them, and then, with every mass set to 25 u, melted the middle of the stack at 5000 K, held it at 3200 K for 4.5 ps, cooled it to 1400 K in 9 ps and then to 100 K, and relaxed it. r²SCAN at 500 eV (PAW, Γ point, dipole correction) then relaxed it for up to 12 steps, towards 0.12 eV/Å. Atoms tagged 0 stayed where the potentials put them, and those tagged 2 moved as one body. The undoped stacks' and crystalline oxides' values were calculated beforehand in the DFT code, with the same PAW files. A threshold shift is the vacuum step of a blank, which is the same stack with a layer of HfO₂, less this stack's. In trials with Tc alone, no chain of bonds joined the silica to the hafnia in 8 of 11 cells. The shift of such a cell is that of two separate faces with the oxide between them, and not of a bonded gate stack.", "check_against_measurements": "This method missed its check: for six elements, differences between mean shifts were 0.32 V off, where 0.25 was allowed and predicting no change gives 0.44. That supports a large change's direction, and not its size. The other quantities are unchecked. No measured shift was compared for Tc.", "limits": "There is no silicon channel, gate metal or fixed charge, and the layer was put at the interface by hand. The potentials have no explicit long-range electrostatics. PET-MAD's energies favour large dipoles more than r²SCAN's do, so it probably exaggerates differences between layers. The slab's free faces can set its gap. The melt's height is fixed by an assumed volume for each oxide, which the added thickness mostly repeats.", "note": "This is one small glass. Its step scatters from glass to glass by 0.6 to 1.2 V, depending on the layer, so only the mean of many is a prediction. A state's shares are as the DFT code divides it among the atoms, and another division would give other shares.", "zero_of_the_shifts": "The blank only adds HfO₂ to HfO₂, which should shift nothing, yet its vacuum step lies 0.26 ± 0.05 V from that of the stack with no layer, for an unknown cause. So the zero of these shifts is unsure by about that much, and those from the blank were mostly more negative than the measured ones.", "threshold_shift_of_all_cells_V": {"mean": -0.511, "standard_error": 0.071, "cells": 113, "mean_from_the_stack_with_no_layer": -0.247}, "r2SCAN": {"vacuum_step_hafnia_less_silica_eV": -0.889, "slab_gap_eV": 0.85, "highest_filled_state_shares": {"O": 0.96, "Si": 0.0, "Hf": 0.04, "La": 0.0, "Tc": 0.0}, "lowest_empty_state_shares": {"O": 0.47, "Si": 0.0, "Hf": 0.02, "La": 0.01, "Tc": 0.51}, "threshold_shift_V": -0.256, "largest_force_left_eV_per_angstrom": 0.119, "dopants": {"La": {"effective_coordination_number": 5.39, "oxygen_bond_angstrom": 2.432, "share_of_its_oxygens_on_Si": 0.35, "share_of_its_oxygens_on_Hf": 0.54}, "Tc": {"effective_coordination_number": 4.08, "oxygen_bond_angstrom": 1.734, "share_of_its_oxygens_on_Si": 0.11, "share_of_its_oxygens_on_Hf": 0.33}}, "Si_O_Si_bridges": 43, "oxygens_on_one_Si": 10, "O_O_bonds": 0}, "structure_from_the_learned_potentials": {"cell_angstrom": [10.5, 10.5, 30.0], "elements": "O O O O O O O O O Si O O Si Si O Si Si Si O O O O O O O Si O O O O O Si O O O O O O O O O O Si Si Si O Si O O O Si O O O Si Si O O Si Si Si O Si O Si Si O O Si O Si Si O Hf O O Hf Hf Hf O O Hf Hf O O O O Hf O O O O Hf Hf Hf Hf Hf O O O O Hf Hf O O O Hf O Hf O O O Hf Hf O O Hf O O Hf O Hf O O O Hf Hf O O O O O O Hf O O O O O O O O O O La La O O O O O La Tc O La O O O O La O Tc O O La O O O", "tags": "011011101101010001010010001001110010000111001101111111010001000001001111211122121221111211221111112221122222122211212222221212211111221222121111111111111111111111111111", "positions_angstrom": [[2.528, 2.356, 7.776], [2.517, 8.617, 10.904], [9.926, 0.008, 10.778], [9.384, 2.866, 5.503], [4.522, 9.968, 11.958], [3.541, 5.755, 12.83], [2.545, 2.663, 16.374], [5.701, 1.542, 8.161], [5.554, 1.694, 10.818], [1.735, 7.502, 9.994], [9.777, 0.232, 5.772], [1.95, 6.045, 10.677], [1.121, 2.605, 8.55], [9.903, 1.081, 11.986], [4.651, 5.591, 5.233], [5.046, 5.304, 8.387], [5.757, 1.38, 6.548], [9.643, 9.24, 9.796], [10.267, 6.33, 7.588], [9.343, 2.536, 11.557], [6.161, 8.542, 7.89], [0.676, 4.146, 8.393], [5.937, 8.079, 10.662], [8.3, 8.687, 6.221], [2.06, 7.514, 8.374], [2.782, 2.344, 6.157], [2.934, 0.867, 10.658], [6.246, 7.569, 5.448], [6.214, 5.723, 7.355], [8.35, 8.491, 10.368], [0.226, 8.066, 10.013], [2.237, 5.19, 12.08], [2.756, 3.814, 5.469], [6.211, 10.37, 6.074], [7.59, 2.814, 9.725], [10.495, 1.789, 7.708], [9.468, 9.701, 8.227], [2.093, 6.323, 6.064], [4.251, 1.66, 5.935], [4.266, 9.464, 9.304], [1.009, 2.288, 10.068], [5.607, 4.601, 19.461], [6.706, 8.83, 6.394], [8.045, 3.649, 6.089], [3.52, 9.859, 10.693], [7.634, 4.323, 12.082], [3.29, 5.213, 6.052], [9.326, 0.714, 13.445], [1.012, 1.409, 12.379], [4.66, 6.694, 9.123], [5.728, 0.577, 12.002], [5.358, 3.997, 9.305], [7.078, 10.204, 11.803], [2.563, 3.487, 11.796], [1.117, 7.121, 7.102], [8.417, 3.716, 10.832], [1.428, 1.684, 5.508], [7.371, 4.934, 5.261], [9.78, 4.975, 8.355], [2.028, 2.05, 11.263], [6.162, 5.963, 5.75], [6.855, 2.518, 6.113], [9.676, 9.382, 6.656], [8.59, 4.231, 7.529], [10.389, 1.69, 6.076], [5.287, 8.191, 9.194], [3.717, 4.89, 7.582], [0.492, 8.458, 6.411], [7.219, 8.591, 11.504], [9.222, 4.865, 9.914], [6.032, 2.501, 9.468], [9.638, 5.654, 17.949], [3.638, 9.127, 24.767], [4.363, 8.447, 17.382], [0.223, 0.275, 21.11], [3.683, 5.466, 21.134], [1.889, 2.726, 24.337], [1.89, 7.975, 24.334], [8.655, 7.322, 20.752], [7.141, 6.686, 24.703], [3.829, 10.396, 21.027], [3.638, 5.311, 23.236], [5.389, 7.974, 24.335], [0.552, 6.319, 18.282], [2.012, 9.966, 18.998], [7.079, 3.038, 16.807], [7.274, 5.545, 21.198], [0.143, 0.061, 23.236], [10.191, 2.849, 20.709], [4.519, 4.445, 15.642], [0.137, 3.877, 24.76], [5.388, 9.441, 22.947], [2.098, 0.911, 20.497], [5.624, 9.808, 20.112], [5.37, 6.356, 20.558], [8.815, 4.248, 20.342], [5.369, 2.901, 20.573], [4.923, 9.278, 14.77], [0.14, 6.687, 24.703], [3.64, 1.437, 24.709], [1.89, 4.19, 22.945], [6.942, 1.162, 17.543], [9.571, 10.184, 15.277], [8.892, 9.445, 22.943], [1.891, 1.464, 22.755], [8.892, 6.716, 22.749], [8.889, 2.724, 24.33], [0.14, 9.128, 24.761], [1.631, 0.69, 17.279], [7.136, 3.875, 24.756], [5.386, 1.462, 22.749], [7.14, 1.435, 24.7], [8.943, 1.194, 20.602], [0.895, 8.35, 18.411], [5.389, 6.713, 22.751], [10.004, 8.384, 19.897], [5.388, 2.725, 24.33], [8.889, 4.194, 22.942], [8.895, 1.465, 22.747], [0.139, 5.31, 23.235], [1.892, 6.712, 22.752], [7.14, 0.059, 23.234], [10.27, 5.512, 21.073], [3.639, 3.878, 24.762], [9.679, 4.118, 18.474], [7.138, 5.31, 23.235], [3.639, 0.06, 23.24], [9.383, 3.806, 14.558], [3.185, 4.791, 18.123], [0.194, 9.631, 17.083], [4.667, 7.85, 19.353], [6.805, 8.073, 20.639], [1.892, 9.439, 22.943], [8.891, 7.977, 24.331], [5.835, 9.81, 18.084], [3.639, 6.686, 24.707], [0.14, 1.436, 24.706], [5.387, 4.192, 22.94], [1.617, 1.975, 18.816], [7.14, 9.126, 24.76], [7.216, 0.087, 21.121], [5.248, 1.484, 16.03], [7.304, 7.67, 12.812], [7.865, 0.331, 15.962], [5.313, 6.76, 13.878], [7.369, 2.992, 14.248], [3.343, 2.645, 20.706], [5.261, 7.043, 16.363], [3.332, 10.31, 16.505], [8.514, 0.993, 18.701], [1.804, 5.155, 15.663], [9.143, 6.25, 14.022], [3.036, 4.326, 16.491], [2.564, 7.781, 17.464], [0.842, 3.038, 14.252], [0.512, 1.15, 15.662], [0.882, 5.131, 12.962], [6.909, 5.342, 14.688], [8.432, 6.15, 19.046], [6.701, 5.246, 17.071], [5.606, 1.445, 19.318], [4.38, 0.428, 14.966], [9.626, 8.369, 14.635], [8.97, 5.932, 16.526], [1.703, 4.316, 20.133], [7.477, 2.804, 20.76], [5.678, 1.221, 13.481], [3.066, 1.088, 14.118]]}, "structure_after_r2SCAN": {"cell_angstrom": [10.5, 10.5, 30.0], "elements": "O O O O O O O O O Si O O Si Si O Si Si Si O O O O O O O Si O O O O O Si O O O O O O O O O O Si Si Si O Si O O O Si O O O Si Si O O Si Si Si O Si O Si Si O O Si O Si Si O Hf O O Hf Hf Hf O O Hf Hf O O O O Hf O O O O Hf Hf Hf Hf Hf O O O O Hf Hf O O O Hf O Hf O O O Hf Hf O O Hf O O Hf O Hf O O O Hf Hf O O O O O O Hf O O O O O O O O O O La La O O O O O La Tc O La O O O O La O Tc O O La O O O", "tags": "011011101101010001010010001001110010000111001101111111010001000001001111211122121221111211221111112221122222122211212222221212211111221222121111111111111111111111111111", "positions_angstrom": [[2.528, 2.356, 7.776], [2.579, 8.628, 10.922], [9.918, 0.075, 10.765], [9.384, 2.866, 5.503], [4.597, 10.006, 11.96], [3.681, 5.79, 12.705], [2.691, 2.935, 16.188], [5.701, 1.542, 8.161], [5.553, 1.744, 10.786], [1.776, 7.548, 9.984], [9.777, 0.232, 5.772], [2.014, 6.07, 10.592], [1.121, 2.605, 8.55], [9.929, 1.195, 11.935], [4.651, 5.591, 5.233], [5.046, 5.304, 8.387], [5.757, 1.38, 6.548], [9.676, 9.289, 9.793], [10.267, 6.33, 7.588], [9.414, 2.657, 11.474], [6.161, 8.542, 7.89], [0.676, 4.146, 8.393], [5.969, 8.088, 10.662], [8.3, 8.687, 6.221], [2.06, 7.514, 8.374], [2.782, 2.344, 6.157], [2.977, 0.883, 10.693], [6.246, 7.569, 5.448], [6.214, 5.723, 7.355], [8.385, 8.499, 10.3], [0.284, 8.149, 10.049], [2.34, 5.28, 12.004], [2.756, 3.814, 5.469], [6.211, 10.37, 6.074], [7.624, 2.789, 9.653], [10.495, 1.789, 7.708], [9.468, 9.701, 8.227], [2.093, 6.323, 6.064], [4.251, 1.66, 5.935], [4.296, 9.479, 9.314], [1.057, 2.268, 10.06], [5.853, 4.97, 19.277], [6.706, 8.83, 6.394], [8.045, 3.649, 6.089], [3.57, 9.879, 10.709], [7.528, 4.316, 11.949], [3.29, 5.213, 6.052], [9.279, 0.924, 13.377], [1.034, 1.458, 12.374], [4.67, 6.695, 9.134], [5.792, 0.632, 11.943], [5.379, 4.006, 9.298], [7.134, 10.278, 11.673], [2.556, 3.545, 11.78], [1.117, 7.121, 7.102], [8.398, 3.745, 10.751], [1.428, 1.684, 5.508], [7.371, 4.934, 5.261], [9.78, 4.975, 8.355], [2.068, 2.078, 11.267], [6.162, 5.963, 5.75], [6.855, 2.518, 6.113], [9.676, 9.382, 6.656], [8.59, 4.231, 7.529], [10.389, 1.69, 6.076], [5.3, 8.19, 9.197], [3.717, 4.89, 7.582], [0.492, 8.458, 6.411], [7.271, 8.661, 11.433], [9.199, 4.922, 9.891], [6.052, 2.516, 9.435], [9.856, 6.041, 17.742], [3.877, 9.565, 24.546], [4.62, 8.738, 17.214], [0.446, 0.701, 20.896], [3.917, 5.875, 20.915], [2.128, 3.164, 24.116], [2.129, 8.413, 24.113], [8.898, 7.736, 20.54], [7.38, 7.124, 24.482], [4.056, 10.802, 20.819], [3.878, 5.749, 23.015], [5.629, 8.412, 24.114], [0.796, 6.644, 18.098], [2.207, 10.347, 18.815], [7.235, 3.29, 16.58], [7.522, 5.969, 20.976], [0.382, 0.5, 23.015], [10.417, 3.284, 20.489], [4.675, 4.762, 15.474], [0.376, 4.315, 24.539], [5.627, 9.88, 22.726], [2.322, 1.312, 20.309], [5.842, 10.189, 19.942], [5.613, 6.74, 20.355], [9.033, 4.665, 20.136], [5.602, 3.264, 20.402], [5.064, 9.542, 14.764], [0.379, 7.125, 24.482], [3.88, 1.875, 24.488], [2.129, 4.628, 22.724], [7.167, 1.469, 17.405], [9.691, 10.406, 15.172], [9.131, 9.883, 22.722], [2.131, 1.902, 22.534], [9.132, 7.154, 22.528], [9.128, 3.162, 24.108], [0.379, 9.567, 24.54], [1.698, 1.052, 17.16], [7.376, 4.313, 24.535], [5.625, 1.9, 22.528], [7.38, 1.873, 24.479], [9.179, 1.614, 20.392], [1.153, 8.682, 18.246], [5.628, 7.151, 22.53], [10.289, 8.767, 19.733], [5.627, 3.163, 24.109], [9.128, 4.632, 22.721], [9.134, 1.904, 22.526], [0.378, 5.748, 23.014], [2.131, 7.15, 22.53], [7.379, 0.497, 23.013], [10.491, 5.942, 20.849], [3.879, 4.316, 24.541], [9.787, 4.493, 18.223], [7.378, 5.749, 23.013], [3.879, 0.498, 23.019], [9.492, 4.068, 14.402], [3.366, 5.087, 17.925], [0.348, 9.906, 16.946], [4.858, 8.215, 19.171], [7.034, 8.477, 20.402], [2.131, 9.877, 22.722], [9.13, 8.415, 24.11], [6.012, 10.175, 17.905], [3.878, 7.124, 24.485], [0.379, 1.874, 24.485], [5.626, 4.63, 22.719], [1.778, 2.367, 18.639], [7.379, 9.565, 24.539], [7.452, 0.5, 20.897], [5.361, 1.806, 15.867], [7.421, 7.808, 12.773], [7.962, 0.517, 15.847], [5.432, 6.871, 13.773], [7.496, 3.161, 14.096], [3.577, 3.038, 20.479], [5.485, 7.286, 16.252], [3.425, 10.676, 16.353], [8.788, 1.374, 18.481], [1.96, 5.455, 15.513], [9.323, 6.498, 13.902], [3.19, 4.599, 16.306], [2.798, 8.155, 17.211], [0.93, 3.28, 14.127], [0.593, 1.425, 15.52], [0.997, 5.356, 12.894], [7.069, 5.548, 14.555], [8.673, 6.582, 18.822], [6.947, 5.518, 16.928], [5.842, 1.818, 19.131], [4.491, 0.684, 14.9], [9.843, 8.647, 14.441], [9.208, 6.328, 16.311], [1.929, 4.732, 19.962], [7.711, 3.21, 20.541], [5.808, 1.306, 13.407], [3.235, 1.311, 13.942]]}, "run_times": ["melt and quench of 2 cells with the learned potential PET-MAD, 64 runs (168 atoms): 2,134 to 11,784 s each on 4 vCPUs (AMD EPYC, Intel Xeon).", "r²SCAN relaxation, 128 runs (168 atoms): 155 to 1,141 s each on 16 vCPUs (AMD EPYC, Intel Xeon).", "HSE06 single point, 4 runs (168 atoms): 984 to 2,833 s each on 16 vCPUs (AMD EPYC, Intel Xeon)."]}